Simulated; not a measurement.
{"material": "amorphous SiO₂/largely crystalline HfO₂ with an oxide layer of 50% B and 50% Lu", "family": "dipole layers between amorphous silica and largely crystalline hafnia", "design": {"dopant": "B", "codopant": "Lu", "share": 50}, "added_cations_1e14_per_cm2": {"B": 3.63, "Lu": 3.63}, "method": "Learned potentials made this structure. NEP89 quenched the two films, and PET-MAD relaxed them, and then, with every mass set to 25 u, melted the middle of the stack at 5000 K, held it at 3200 K for 4.5 ps, cooled it to 1400 K in 9 ps and then to 100 K, and relaxed it. r²SCAN at 500 eV (PAW, Γ point, dipole correction) then relaxed it for up to 12 steps, towards 0.12 eV/Å. Atoms tagged 0 stayed where the potentials put them, and those tagged 2 moved as one body. The undoped stacks' and crystalline oxides' values were calculated beforehand in the DFT code, with the same PAW files. A threshold shift is the vacuum step of a blank, which is the same stack with a layer of HfO₂, less this stack's.", "check_against_measurements": "This method missed its check: for six elements, differences between mean shifts were 0.32 V off, where 0.25 was allowed and predicting no change gives 0.44. That supports a large change's direction, and not its size. The other quantities are unchecked. No measured shift was compared for B. No measured shift was compared for Lu.", "limits": "There is no silicon channel, gate metal or fixed charge, and the layer was put at the interface by hand. The potentials have no explicit long-range electrostatics. PET-MAD's energies favour large dipoles more than r²SCAN's do, so it probably exaggerates differences between layers. The slab's free faces can set its gap. The melt's height is fixed by an assumed volume for each oxide, which the added thickness mostly repeats.", "note": "This is one small glass. Its step scatters from glass to glass by 0.6 to 1.2 V, depending on the layer, so only the mean of many is a prediction. A state's shares are as the DFT code divides it among the atoms, and another division would give other shares.", "zero_of_the_shifts": "The blank only adds HfO₂ to HfO₂, which should shift nothing, yet its vacuum step lies 0.26 ± 0.05 V from that of the stack with no layer, for an unknown cause. So the zero of these shifts is unsure by about that much, and those from the blank were mostly more negative than the measured ones. This layer's mean shift is negative from the blank and positive from the stack with no layer, so the calculation doesn't show which way it moves a threshold.", "threshold_shift_of_all_cells_V": {"mean": -0.141, "standard_error": 0.079, "cells": 125, "mean_from_the_stack_with_no_layer": 0.133}, "r2SCAN": {"vacuum_step_hafnia_less_silica_eV": 0.229, "slab_gap_eV": 3.742, "highest_filled_state_shares": {"O": 0.96, "Si": 0.0, "Hf": 0.04, "Lu": 0.0, "B": 0.0}, "lowest_empty_state_shares": {"O": 0.69, "Si": 0.18, "Hf": 0.05, "Lu": 0.07, "B": 0.01}, "threshold_shift_V": -1.399, "largest_force_left_eV_per_angstrom": 0.106, "dopants": {"B": {"effective_coordination_number": 3.19, "oxygen_bond_angstrom": 1.395, "share_of_its_oxygens_on_Si": 0.17, "share_of_its_oxygens_on_Hf": 0.67}, "Lu": {"effective_coordination_number": 5.41, "oxygen_bond_angstrom": 2.226, "share_of_its_oxygens_on_Si": 0.45, "share_of_its_oxygens_on_Hf": 0.55}}, "Si_O_Si_bridges": 42, "oxygens_on_one_Si": 12, "O_O_bonds": 0}, "structure_from_the_learned_potentials": {"cell_angstrom": [10.5, 10.5, 29.0], "elements": "O O O O O Si Si O O O O O O O Si O O Si O O O Si Si Si Si O O Si O O O Si O Si O O O O O O O Si O O O Si O Si O O Si Si O O Si O Si O O Si Si O O O Si O Si O O Si O Si Hf Hf Hf Hf Hf O O O O Hf O O Hf O Hf Hf Hf O O O O Hf O Hf O O O O O O O O O O O O O O O Hf Hf O Hf O Hf O O O Hf O Hf O O O O Hf O Hf O Hf Hf Hf O O O O O O O O O Hf O Lu O B O O Lu B O O O O O O B O Lu B O Lu", "tags": "11101111001111100001111010001011000001101101100001000001001011000110000121212121212221212211122211122221221121121221221211112211111121221221221111111111111111111111", "positions_angstrom": [[2.101, 8.434, 13.749], [2.464, 8.59, 10.933], [2.308, 4.714, 10.117], [6.349, 4.383, 5.86], [6.774, 8.84, 9.633], [1.83, 7.888, 12.254], [3.158, 5.174, 11.423], [4.688, 5.541, 11.008], [3.03, 7.819, 6.213], [0.044, 4.913, 8.591], [9.497, 8.195, 9.775], [7.859, 2.371, 12.199], [5.921, 9.919, 12.14], [7.305, 4.77, 11.379], [3.067, 0.394, 16.444], [4.617, 9.996, 6.381], [5.6, 1.878, 5.867], [1.66, 4.864, 8.647], [2.139, 3.711, 7.615], [2.33, 6.371, 12.131], [6.561, 7.286, 11.722], [7.679, 3.199, 10.827], [2.5, 9.278, 9.462], [7.954, 4.515, 6.125], [6.228, 5.961, 10.826], [3.749, 8.804, 8.561], [10.024, 2.492, 7.546], [2.183, 3.877, 5.994], [9.029, 3.187, 9.947], [4.959, 3.397, 7.94], [0.191, 8.069, 12.168], [0.74, 2.535, 12.709], [3.728, 3.622, 5.564], [8.817, 10.15, 6.261], [9.662, 0.844, 5.529], [1.021, 2.878, 5.399], [1.15, 9.013, 8.559], [6.445, 2.752, 9.981], [6.492, 6.309, 9.278], [2.187, 6.271, 8.052], [10.299, 3.829, 12.569], [2.885, 1.413, 10.923], [5.723, 0.973, 8.339], [8.31, 9.267, 11.946], [2.556, 0.348, 9.745], [6.803, 7.678, 8.411], [1.872, 5.429, 5.585], [10.202, 9.527, 9.043], [5.679, 7.827, 7.242], [3.513, 0.807, 12.265], [5.149, 3.364, 6.312], [10.038, 2.383, 5.918], [9.385, 9.998, 7.762], [8.171, 4.303, 7.74], [5.798, 0.552, 6.757], [3.966, 2.334, 10.123], [9.48, 3.697, 8.488], [8.848, 3.365, 5.378], [10.486, 1.291, 13.46], [4.233, 8.568, 7.047], [6.768, 8.858, 11.298], [10.27, 10.307, 10.505], [7.244, 10.468, 6.377], [8.555, 5.945, 5.608], [9.135, 7.288, 6.327], [1.504, 2.166, 11.327], [5.198, 2.314, 9.096], [8.223, 7.359, 7.686], [0.26, 7.228, 6.505], [1.817, 6.752, 6.54], [8.934, 8.699, 5.526], [9.718, 8.891, 11.216], [1.037, 1.277, 23.185], [6.654, 2.461, 15.597], [3.631, 3.027, 22.1], [5.783, 8.238, 19.666], [8.88, 6.527, 22.077], [4.202, 0.819, 17.548], [2.515, 4.776, 21.805], [3.725, 3.112, 20.001], [7.76, 4.778, 21.793], [4.89, 0.517, 13.649], [5.002, 3.031, 23.574], [7.444, 10.021, 23.611], [6.296, 1.275, 23.197], [6.411, 6.295, 19.262], [3.632, 6.529, 22.098], [1.231, 8.306, 15.525], [8.878, 10.027, 22.076], [2.188, 3.025, 23.622], [4.865, 8.391, 17.911], [9.469, 5.812, 17.622], [9.262, 10.312, 19.772], [6.297, 4.777, 23.194], [10.246, 3.027, 23.552], [1.041, 4.774, 23.187], [4.038, 10.217, 15.293], [9.893, 9.366, 15.185], [7.508, 4.21, 17.003], [5.041, 1.283, 21.615], [5.042, 8.277, 21.614], [7.445, 6.527, 23.608], [2.187, 6.527, 23.614], [2.77, 7.307, 16.519], [7.761, 8.276, 21.79], [10.288, 1.28, 21.596], [9.673, 1.197, 17.55], [8.716, 3.02, 19.747], [10.289, 8.281, 21.597], [1.8, 1.156, 19.061], [3.844, 9.747, 19.946], [6.298, 8.274, 23.192], [4.767, 4.804, 19.411], [7.445, 3.028, 23.61], [1.04, 8.278, 23.185], [1.55, 6.271, 18.505], [3.63, 10.03, 22.097], [5.001, 10.03, 23.569], [3.911, 6.777, 19.891], [2.186, 10.028, 23.618], [0.39, 10.41, 18.608], [8.911, 6.404, 19.99], [3.664, 1.197, 19.45], [5.05, 2.298, 14.43], [10.247, 6.528, 23.552], [5.001, 6.529, 23.574], [2.051, 9.679, 16.983], [2.922, 7.918, 18.521], [6.805, 4.486, 14.831], [10.348, 7.178, 18.904], [1.76, 2.951, 13.943], [7.932, 4.811, 19.0], [8.878, 3.028, 22.077], [8.088, 1.26, 18.958], [2.513, 1.279, 21.802], [10.289, 4.775, 21.599], [6.709, 9.952, 19.094], [2.516, 8.281, 21.804], [5.039, 4.782, 21.614], [1.23, 8.692, 19.317], [10.245, 10.033, 23.551], [7.76, 1.276, 21.799], [10.059, 8.648, 17.394], [2.279, 5.327, 16.622], [3.813, 4.769, 17.68], [8.478, 0.621, 13.463], [6.748, 0.449, 14.736], [10.044, 5.473, 16.328], [0.41, 4.262, 16.426], [8.53, 2.453, 14.805], [6.092, 9.917, 16.916], [9.158, 8.98, 16.312], [6.306, 3.655, 19.195], [8.917, 5.311, 15.345], [2.063, 1.555, 16.107], [6.899, 1.432, 17.301], [0.441, 6.51, 15.778], [7.851, 8.895, 16.447], [2.71, 3.95, 13.821], [3.281, 4.047, 12.561], [8.468, 4.212, 13.383], [7.716, 4.8, 15.807], [2.956, 4.771, 14.841], [0.158, 2.246, 15.767]]}, "structure_after_r2SCAN": {"cell_angstrom": [10.5, 10.5, 29.0], "elements": "O O O O O Si Si O O O O O O O Si O O Si O O O Si Si Si Si O O Si O O O Si O Si O O O O O O O Si O O O Si O Si O O Si Si O O Si O Si O O Si Si O O O Si O Si O O Si O Si Hf Hf Hf Hf Hf O O O O Hf O O Hf O Hf Hf Hf O O O O Hf O Hf O O O O O O O O O O O O O O O Hf Hf O Hf O Hf O O O Hf O Hf O O O O Hf O Hf O Hf Hf Hf O O O O O O O O O Hf O Lu O B O O Lu B O O O O O O B O Lu B O Lu", "tags": "11101111001111100001111010001011000001101101100001000001001011000110000121212121212221212211122211122221221121121221221211112211111121221221221111111111111111111111", "positions_angstrom": [[2.147, 8.503, 13.647], [2.474, 8.589, 10.894], [2.321, 4.718, 10.096], [6.349, 4.383, 5.86], [6.791, 8.84, 9.607], [1.851, 7.877, 12.206], [3.202, 5.183, 11.374], [4.711, 5.559, 10.922], [3.03, 7.819, 6.213], [0.044, 4.913, 8.591], [9.51, 8.172, 9.747], [7.883, 2.34, 12.177], [5.894, 9.897, 12.048], [7.322, 4.749, 11.326], [3.144, 0.452, 16.249], [4.617, 9.996, 6.381], [5.6, 1.878, 5.867], [1.66, 4.864, 8.647], [2.139, 3.711, 7.615], [2.377, 6.368, 12.101], [6.585, 7.266, 11.689], [7.683, 3.155, 10.815], [2.499, 9.29, 9.444], [7.954, 4.515, 6.125], [6.258, 5.945, 10.791], [3.749, 8.804, 8.561], [10.024, 2.492, 7.546], [2.183, 3.877, 5.994], [9.022, 3.144, 9.919], [4.959, 3.397, 7.94], [0.202, 8.004, 12.122], [0.768, 2.616, 12.599], [3.728, 3.622, 5.564], [8.817, 10.15, 6.261], [9.662, 0.844, 5.529], [1.021, 2.878, 5.399], [1.15, 9.013, 8.559], [6.439, 2.726, 9.982], [6.524, 6.296, 9.246], [2.187, 6.271, 8.052], [10.325, 3.893, 12.388], [2.876, 1.434, 10.866], [5.723, 0.973, 8.339], [8.314, 9.221, 11.93], [2.547, 0.362, 9.695], [6.803, 7.678, 8.411], [1.872, 5.429, 5.585], [10.202, 9.527, 9.043], [5.679, 7.827, 7.242], [3.503, 0.845, 12.206], [5.149, 3.364, 6.312], [10.038, 2.383, 5.918], [9.385, 9.998, 7.762], [8.171, 4.303, 7.74], [5.798, 0.552, 6.757], [3.949, 2.353, 10.071], [9.48, 3.697, 8.488], [8.848, 3.365, 5.378], [10.561, 1.373, 13.373], [4.233, 8.568, 7.047], [6.779, 8.839, 11.272], [10.261, 10.281, 10.512], [7.244, 10.468, 6.377], [8.555, 5.945, 5.608], [9.135, 7.288, 6.327], [1.504, 2.208, 11.217], [5.2, 2.313, 9.089], [8.223, 7.359, 7.686], [0.26, 7.228, 6.505], [1.817, 6.752, 6.54], [8.934, 8.699, 5.526], [9.72, 8.846, 11.198], [1.279, 1.216, 22.934], [6.716, 2.509, 15.514], [3.874, 2.966, 21.849], [5.986, 8.16, 19.417], [9.122, 6.466, 21.826], [4.302, 0.842, 17.336], [2.757, 4.715, 21.554], [3.947, 3.065, 19.755], [8.002, 4.717, 21.541], [4.948, 0.584, 13.534], [5.245, 2.97, 23.323], [7.687, 9.96, 23.359], [6.539, 1.214, 22.945], [6.616, 6.243, 19.027], [3.875, 6.468, 21.846], [1.313, 8.359, 15.437], [9.12, 9.966, 21.825], [2.431, 2.964, 23.37], [5.017, 8.356, 17.686], [9.59, 5.888, 17.432], [9.391, 10.264, 19.545], [6.539, 4.716, 22.943], [10.489, 2.966, 23.301], [1.283, 4.713, 22.936], [4.077, 10.23, 15.098], [9.899, 9.522, 14.954], [7.673, 4.189, 16.856], [5.284, 1.222, 21.364], [5.284, 8.216, 21.362], [7.688, 6.466, 23.357], [2.43, 6.466, 23.363], [2.847, 7.374, 16.381], [8.003, 8.215, 21.538], [10.531, 1.219, 21.344], [9.76, 1.216, 17.353], [8.933, 2.977, 19.547], [10.532, 8.22, 21.346], [1.921, 1.218, 18.846], [3.969, 9.685, 19.684], [6.541, 8.213, 22.941], [4.975, 4.757, 19.185], [7.687, 2.967, 23.359], [1.283, 8.217, 22.934], [1.682, 6.318, 18.368], [3.872, 9.969, 21.846], [5.243, 9.969, 23.318], [4.125, 6.743, 19.656], [2.428, 9.967, 23.367], [0.52, 10.475, 18.394], [9.104, 6.388, 19.775], [3.773, 1.169, 19.256], [5.104, 2.35, 14.344], [10.49, 6.467, 23.3], [5.243, 6.468, 23.322], [2.135, 9.765, 16.814], [3.088, 7.965, 18.401], [6.874, 4.535, 14.731], [10.489, 7.248, 18.714], [1.755, 3.091, 13.832], [8.152, 4.777, 18.832], [9.12, 2.967, 21.826], [8.186, 1.241, 18.81], [2.756, 1.218, 21.551], [10.532, 4.714, 21.348], [6.839, 9.924, 18.894], [2.758, 8.22, 21.553], [5.282, 4.721, 21.363], [1.356, 8.764, 19.088], [10.487, 9.972, 23.3], [8.003, 1.215, 21.548], [10.204, 8.704, 17.115], [2.402, 5.381, 16.503], [3.947, 4.756, 17.484], [8.631, 0.533, 13.546], [6.785, 0.484, 14.637], [10.158, 5.535, 16.154], [0.535, 4.338, 16.292], [8.602, 2.464, 14.733], [6.171, 9.937, 16.733], [9.241, 9.056, 16.1], [6.52, 3.607, 19.014], [9.02, 5.334, 15.188], [2.15, 1.618, 15.903], [6.982, 1.441, 17.176], [0.523, 6.569, 15.569], [7.945, 8.918, 16.278], [2.782, 4.008, 13.725], [3.376, 4.033, 12.472], [8.528, 4.21, 13.291], [7.826, 4.825, 15.677], [3.069, 4.839, 14.718], [0.231, 2.33, 15.645]]}, "run_times": ["melt and quench of 2 cells with the learned potential PET-MAD, 64 runs (164 atoms): 3,859 to 5,714 s each on 4 vCPUs (AMD EPYC, Intel Xeon).", "r²SCAN relaxation, 127 runs (164 atoms): 118 to 786 s each on 16 vCPUs (AMD EPYC, Intel Xeon).", "HSE06 single point, 4 runs (164 atoms): 453 to 815 s each on 16 vCPUs (AMD EPYC, Intel Xeon)."]}